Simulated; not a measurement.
{"series": "A molecule parts over two of the surface's atoms (the etchant: HCl; the surface: hydroxylated monoclinic ZrO₂(-111), with 2.3 terminal OH, 2.3 bridging OH and 2.3 H₂O per nm²; the atoms to which its halves are drawn: Zr and OH)", "what_changes": "the proton's relay", "about": "These values are gathered from the members' own records, and the series may have further members that aren't given here. A pair of members is compared in the methods that have both. The methods disagree on it if two put it in opposite orders, each by more than any stated margin, and it's otherwise too close to tell if one is within that margin. Signs are counted likewise. A percentage is null where the mean size is within the margin. Agreement between methods doesn't show that they're right.", "quantities": [{"quantity": "the reaction energy, in eV", "methods_and_checks": ["Plane-wave PAW DFT on slabs in VASP 6.6.1, with no zero-point terms. A learned potential proposed the structures, r²SCAN+rVV10 converged them, and any other method is a single point on those. This sort of step hasn't been checked against measurements. Where 17 saddles from the same search were set against experiments, mostly for small molecules on silicon and metals, r²SCAN+rVV10's energy from the gas was off by 0.38 eV on average (70% of their mean size), and too low in 16. These checks, and any counts of repeated searches, are from calculations in our DFT code, another code. The quickest 26 of 28 steps that were searched afresh in both codes had the same sort of outcome, though in one a search found only a part of the path. Their r²SCAN+rVV10 barriers and other energies differed by a mean 0.018 eV (under 2%), and by at most 0.05 eV but for two reaction energies (0.13 and 0.28 eV), whose searches probably found different products. The other 2 weren't compared. RPBE has no dispersion term, so can put a state that dispersion binds, as it does a large adsorbed molecule, far too high. The methods' agreement is therefore also counted without it. A relay comes back unchanged, so it can't change this energy. Any differences here only show which forms of the surface and the product each case's search found."], "members": [{"member": "H₂O", "note": "It's to the lowest product found, which is at another bond or site than the path. The path's own is -0.42 eV in r²SCAN+rVV10.", "r²SCAN+rVV10": -0.49, "HSE06-D3(BJ)": -0.61, "rev-vdW-DF2": -0.44, "RPBE": -0.41}, {"member": "none", "note": "It's to the lowest product found, which is at another bond or site than the path. The path's own is -0.42 eV in r²SCAN+rVV10.", "r²SCAN+rVV10": -0.49, "HSE06-D3(BJ)": -0.61, "rev-vdW-DF2": -0.44, "RPBE": -0.41}], "agreement": {"margin": 0.03, "all methods but RPBE": {"on_each_member's_sign": {"agree": 2, "disagree": 0}, "on_each_pair's_order": {"agree": 0, "disagree": 0, "too_close_to_tell": 1}}, "all methods": {"on_each_member's_sign": {"agree": 2, "disagree": 0}, "on_each_pair's_order": {"agree": 0, "disagree": 0, "too_close_to_tell": 1}}, "HSE06-D3(BJ) against r²SCAN+rVV10": {"on_each_member's_sign": {"agree": 2, "disagree": 0}, "on_each_pair's_order": {"agree": 0, "disagree": 0, "too_close_to_tell": 1}, "mean_difference": -0.12, "mean_absolute_difference_as_percent_of_the_mean_size": 24.5, "mean_absolute_difference_in_changes_between_members_as_percent_of_their_mean_size": null}, "rev-vdW-DF2 against r²SCAN+rVV10": {"on_each_member's_sign": {"agree": 2, "disagree": 0}, "on_each_pair's_order": {"agree": 0, "disagree": 0, "too_close_to_tell": 1}, "mean_difference": 0.05, "mean_absolute_difference_as_percent_of_the_mean_size": 10.2, "mean_absolute_difference_in_changes_between_members_as_percent_of_their_mean_size": null}, "RPBE against r²SCAN+rVV10": {"on_each_member's_sign": {"agree": 2, "disagree": 0}, "on_each_pair's_order": {"agree": 0, "disagree": 0, "too_close_to_tell": 1}, "mean_difference": 0.08, "mean_absolute_difference_as_percent_of_the_mean_size": 16.3, "mean_absolute_difference_in_changes_between_members_as_percent_of_their_mean_size": null}}}]}